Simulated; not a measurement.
{"formula": "LaPd6Au", "space_group": "P4/mmm", "property": "electric field gradients and quadrupole couplings", "method": {"name": "r²SCAN", "program": "our DFT code", "known_error": "These runs use's own PAW data, which differ from the ground state's."}, "notes": ["The gradients are for atoms at rest. Vzz is the tensor's principal value of largest size. A coupling is the size of eQVzz/h, for the isotope's tabulated quadrupole moment Q (Stone, IAEA, INDC(NDS)-0833, 2021). A site's number counts its element's sites in the structure's order.", "Spin–orbit coupling is left out, which can move the gradients at and beside Au. In our tests it moved some heavy elements' by next to nothing, and Bi's in Bi₂Se₃ by over half."], "caution": "Some of these results are doubtful; see the notes after them.", "values": {"sites": {"La": {"Vzz_1e21_V_per_m2": -0.81, "asymmetry": 0.0, "isotope": "139La", "quadrupole_coupling_size_MHz": 4.06, "highest_NQR_line_MHz": 0.87}, "Pd1": {"Vzz_1e21_V_per_m2": 14.1, "asymmetry": 0.09, "isotope": "105Pd", "quadrupole_coupling_size_MHz": 226, "highest_NQR_line_MHz": 67.6}, "Pd2": {"Vzz_1e21_V_per_m2": 5.0, "asymmetry": 0.6, "isotope": "105Pd", "quadrupole_coupling_size_MHz": 79.7, "highest_NQR_line_MHz": 22.5}, "Au": {"Vzz_1e21_V_per_m2": -3.21, "asymmetry": 0.0, "Vzz_axis": "along c", "isotope": "197Au", "quadrupole_coupling_size_MHz": 42.5, "highest_NQR_line_MHz": 21.3}}}, "structure": {"cell": {"a": 5.672, "c": 4.231}, "sites": [["La", "1a", 0, 0, 0], ["Pd", "2f", 0, 0.5, 0], ["Pd", "4k", 0.2584, 0.2584, 0.5], ["Au", "1c", 0.5, 0.5, 0]], "relaxed_in": "r²SCAN", "starting_structure": "a calculated one from the Alexandria database"}, "ground_state": {"method": "r²SCAN", "program": "our DFT code", "energy_above_hull_meV_per_atom": 51, "magnetic_order": "none"}, "notes_on_the_results": {"notes": ["By Löwdin's projections in our DFT code, Au's d orbitals hold 9.70 electrons, and dxy + dx²−y² − (dxz + dyz)/2 − dz² is −0.06, with z along the axis of Vzz. These counts move charge from anions to cations, so they compare only between sites with like neighbours, and to about 0.03 electron. A positive imbalance makes Vzz more positive, but uneven p orbitals, which aren't counted, often outweigh it.", "The gradient at Pd1 and Pd2 is what is left of large parts that cancel. In our repeats of gradients over 0.3 × 10²¹ V/m² that passed our other checks, our DFT code's and VASP's sizes differed by over a quarter at 3 of 36 sites of Pd.", "The gradient at Au is less sure than the known error says. Those of linear gold(I) were 11 to 38% too small, and those of square-planar gold(III) up to 1.9 mm/s off, most of all where the measured one is near zero.", "At La, Pd1 and Pd2, a coarser mesh of k-points may change the gradient by up to a quarter, or by 0.04 × 10²¹ V/m² where it is small."]}, "run_times": {"this_property": ["Our DFT code, r²SCAN single point with electric field gradients (8 atoms, 2,800 k-points): 70 s on 4 vCPUs (Intel Xeon).", "Our DFT code, r²SCAN single point with electric field gradients on a coarser k-mesh as a check (8 atoms, 1,280 k-points): 61 s on 4 vCPUs (Intel Xeon).", "Our DFT code, r²SCAN single point (8 atoms, 648 k-points): 28 s on 4 vCPUs (AMD EPYC).", "Together these used 11 vCPU-minutes."]}}